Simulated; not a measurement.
{"formula": "TiRhPdIn", "space_group": "F-43m", "property": "plasma frequency and Fermi velocity", "method": {"name": "r²SCAN", "program": "The DFT code and BoltzTraP2 26.3.1", "known_error": "In our tests on 28 metals, its plasma frequencies missed the measured ones by 13% in the median and were mostly too high, most of all in the magnets Fe and FeSn, at 1.7 and 2.6 times the measured."}, "notes": ["BoltzTraP2 interpolated the bands from 120 irreducible k-points. The sums over the Fermi surface are at 300 K, without spin–orbit coupling. The plasma frequency is Drude's, unscreened. All electrons are taken to have one mean free path λ, which isn't calculated. Correlations that make electrons heavier are left out."], "values": {"plasma_frequency_eV": 3.75, "rms_fermi_velocity_1e5_m_per_s": 3.21, "resistivity_times_mean_free_path_1e-16_ohm_m2": 11.8}, "structure": {"cell": {"a": 6.347}, "sites": [["Ti", "4a", 0, 0, 0], ["Rh", "4c", 0.25, 0.25, 0.25], ["Pd", "4d", 0.75, 0.75, 0.75], ["In", "4b", 0.5, 0.5, 0.5]], "relaxed_in": "r²SCAN", "starting_structure": "a calculated one from the Alexandria database"}, "ground_state": {"method": "r²SCAN", "program": "dft", "energy_above_hull_meV_per_atom": 49, "magnetic_order": "none"}, "notes_on_the_results": {"notes": ["On their own k-mesh, these sums have 0.83 states per eV and atom at the Fermi level."]}, "run_times": {"this_property": ["r²SCAN single point with band energies, 3 runs (4 atoms, 9×9×9 k-mesh): from 9 s (bands at 56 k-points) to 19 s (bands at 320 k-points) on 4 vCPUs, summing to 40 s.", "BoltzTraP2, band interpolation and Boltzmann transport, 2 runs (4 atoms, 4 bands): 4 s (56 irreducible k-points) and 5 s (120 irreducible k-points) on 4 vCPUs (Intel Xeon).", "Together these used 3.3 vCPU-minutes."]}}